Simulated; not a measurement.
{"formula": "La2ZnS4", "space_group": "P2_1/m", "property": "refractive index and optical absorption", "method": {"name": "r²SCAN by independent particles, moved to HSE06's gap, without excitons, local fields, phonons or spin–orbit coupling", "program": "dft", "known_error": "In our tests on 54 crystals with direct gaps over 1.2 eV, it missed the refractive index measured below the gap by 3% on average, while Abbe numbers were about a quarter too high, and absorption near the edge was often only half the measured."}, "notes": ["r²SCAN misplaces the f levels of La, so the transitions from or to them are unreliable.", "The onsets share the error of HSE06's gap. In our tests on 150 semiconductors to which it gave 1 to 4 eV, HSE06 missed the measured gap by 0.3 eV on average, and was up to about 1 eV too narrow in ionic ones.", "Coordinates of k are in the reciprocal axes of the conventional cell."], "caution": "Some of these results are doubtful; see the notes after them.", "values": {"refractive_index_at_long_wavelengths": 2.54, "electronic_permittivity": 6.44, "refractive_index_at_589_nm": 2.72, "refractive_index_at_589_nm_by_polarisation": {"along b": 2.64, "perpendicular to the bc plane": 2.73, "along c": 2.79}, "birefringence_at_long_wavelengths": 0.156, "birefringence_at_589_nm": 0.153, "abbe_number": null, "onset_of_direct_absorption_at_1_per_μm_eV": 2.87, "onset_above_band_gap_eV": 1.36, "onset_of_direct_absorption_at_10_per_μm_eV": 3.35, "direct_absorption_at_589_nm_per_μm": 0.046, "efficiency_of_an_ideal_solar_cell_0.5_μm_thick_by_direct_absorption_percent": 5.1}, "structure": {"cell": {"a": 6.579, "b": 6.622, "c": 8.023, "beta": 108.01}, "sites": [["La", "2e", 0.2214, 0.25, 0.0553], ["La", "2e", 0.2507, 0.25, 0.5633], ["Zn", "2e", 0.7575, 0.25, 0.1931], ["S", "2e", 0.5586, 0.25, 0.3823], ["S", "2e", 0.5623, 0.25, 0.9005], ["S", "4f", 0.0053, 0.5074, 0.257]], "relaxed_in": "r²SCAN", "starting_structure": "a calculated one from the Alexandria database"}, "ground_state": {"method": "r²SCAN", "program": "dft", "energy_above_hull_meV_per_atom": 83, "magnetic_order": "none"}, "notes_on_the_results": {"notes": ["Every transition is moved up by 0.43 eV, which makes the least direct gap 1.74 eV, as in HSE06. The band gap in HSE06 is 1.50 eV, and without phonons nothing is absorbed between the two.", "The transition across r²SCAN's least direct gap, at the zone-boundary point k = (0.5, 0, 0), is forbidden or nearly so: its Kane energy 2|p|²/m is under 0.01 eV. The first transition at that point whose mean Kane energy is 1 eV or more lies 1.16 eV higher.", "Direct absorption that is under 1 per μm, but can still matter in a thick piece, begins at the least direct gap of 1.74 eV.", "Some polarisation reaches 1 per μm at 2.74 eV, and at 2.90 eV all of them do, a spread of 0.16 eV. The first polarisation lies along b and the last at 8° from c, 90° apart.", "Up to 9 eV, the mean ε₂, smoothed by 0.1 eV, has a peak of 11 at 5.6 eV.", "Light of 589 nm lies above the direct gap, so the index there is the real part of a complex one, which we haven't tested and which can change fast with the wavelength. The mean index rises by 0.1658 from 656 to 486 nm, for an Abbe number of 10.4, which doesn't count, since the crystal absorbs at or near those wavelengths.", "Sunlight (AM1.5G) offers 28.8 mA/cm² above the band gap of 1.50 eV, of which a film 500 nm thick on a mirror, with no reflection at its front, absorbs 4.8 by direct transitions. With only the radiative loss of a perfect absorber with that gap, a film's efficiency would be 5.1%.", "The remaining notes are on the crystal's structure and ground state.", "Another structure of this formula, one built by analogy with a form of Y₂ZnS₄, in space group Pnma, lies 16 meV per atom below the crystal.", "At its size, the gap in r²SCAN is typically 20 to 40% too narrow, by our tests, and can be under half the real one."]}, "run_times": {"this_property": ["HSE06 single point (14 atoms, 48 k-points): 28 s on 16 vCPUs (Intel Xeon).", "r²SCAN single point with independent-particle optics (14 atoms, 60 k-points, 168 bands, k·p interpolation between the k-points): 2.5 min on 4 vCPUs (Intel Xeon).", "r²SCAN single point with independent-particle optics (14 atoms, 60 k-points, 1 k-point for the optics, 69 empty bands): 42 s on 4 vCPUs (Intel Xeon).", "Together these used 20 vCPU-minutes."]}}